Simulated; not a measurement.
{"formula": "EuPt2Si2", "space_group": "P4/nmm", "property": "altermagnetism and spin splitting", "method": {"name": "r²SCAN", "program": "dft", "known_error": "Its classing of a given order agreed with a second analysis for all 137 antiferromagnets in our tests, so it is as sure as the calculated order and structure."}, "notes": ["These values belong to the calculated collinear order, which may well not be the real one, and another order would have others.", "The values leave out spin–orbit coupling.", "The remaining notes are on the crystal's structure and ground state.", "r²SCAN puts Eu's filled 4f levels too high, which narrows the gap of a compound of divalent Eu or closes it, and its volume can be 5% too small. It also binds trivalent Eu too weakly, by about 0.6 eV for each Eu atom beyond its usual error, in our test against measurement.", "r²SCAN can choose the wrong magnetic order in a metal."], "caution": "The crystal's structure or ground state is in some doubt; see the notes after the results.", "structure": {"origin_choice": 2, "cell": {"a": 4.241, "c": 9.887}, "sites": [["Eu", "2c", 0.25, 0.25, 0.2556], ["Pt", "2a", 0.75, 0.25, 0], ["Pt", "2c", 0.25, 0.25, 0.6232], ["Si", "2b", 0.75, 0.25, 0.5], ["Si", "2c", 0.25, 0.25, 0.8695]], "relaxed_in": "r²SCAN", "starting_structure": "a calculated one from the Open Quantum Materials Database"}, "values": {"is_altermagnet": false, "largest_spin_moment_within_a_sphere_μB": 6.7}, "ground_state": {"method": "r²SCAN", "program": "dft", "energy_above_hull_meV_per_atom": 0, "magnetic_order": "antiferromagnetic"}, "notes_on_the_results": {"notes": ["In the calculated order, spins are opposed in all of the Eu–Eu pairs at 4.24 Å and in half at 5.69 Å. The real crystal's pattern can be another.", "It isn't an altermagnet, since a translation takes one spin's atoms to the other's, which makes the two spins' bands the same at every k-point. None of the orders that were searched is one.", "The remaining notes are on the crystal's structure and ground state.", "Spin–orbit coupling takes the ground state's density of states at the Fermi level from 0.68 to 0.96 per eV per atom. So large a change may come from a sharp peak, and is then unreliable."]}}